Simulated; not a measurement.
{"film": "amorphous In–Ga–Zn oxide (In:Ga:Zn = 3:1:1)", "defect": "none", "method": "Plane-wave PAW DFT in VASP 6.6.1, with the potentials In_d, Ga_d_GW, Zn, O and H, at 450 eV, in a periodic amorphous cell of about 72 metal atoms, made self-consistent at the one k-point (¼, ¼, ¼). Each run begins with a rough one in PBEsol, which in a charged cell gives a BRMIX warning, as it starts from neutral atoms. Every run is a single point at a structure that r²SCAN relaxed in our DFT code, in a cell that a learned potential had quenched. r²SCAN and LAK are meta-GGAs, and HSE06 is a screened hybrid. A quadrupole coupling, as NMR sees it, is C_Q = eQV_zz/h, where V_zz is the largest principal value in size of the electric field gradient at the nucleus, with the atoms at rest and no spin. η is that tensor's asymmetry, from 0 to 1, and near 1 the sign of C_Q means little. Q is 2.85783 for ²H, −25.58 for ¹⁷O, 772 for ¹¹⁵In, 107 for ⁷¹Ga and 122 for ⁶⁷Zn, in mb (Pyykkö, Mol. Phys. 116, 1328, 2018), the last good to 8%. The cores are frozen, so their polarisation is left out. Semicore r²SCAN frees the s and p shells under the metals' d shells, with their _sv_GW potentials at 520 eV. In, Ga and Zn count as bonded to O within 2.65, 2.35 and 2.5 Å, and to H within 2.45, 2.2 and 2.25, and H to O within 1.3.", "film's_making": "The film is modelled by 8 cubic, periodic and stoichiometric cells of 168 atoms, with no surface and no hydrogen of their own. A learned potential cooled each from a melt, at 10 K/ps from 1,900 to 700 K, at no pressure. r²SCAN relaxed the cells to zero pressure, though a cube keeps a shear stress of about 1 GPa, and aged them: it put a vacancy (neutral, and +2) or a proton at each O, or a hydride beside each metal atom, relaxed, undid that and relaxed again, and kept any form that was over 0.04 eV lower with no O–O or metal–metal bond. A wider search can still find lower ones. A sputtered or ALD film isn't made so, and its structure may differ.", "known_errors": "Against PySCF's r²SCAN with all electrons in 11 small molecules, the gradients at In, Ga and Zn were on average 10 to 12% too small with the usual potentials, and 2 to 4% with semicore ones, which free the next s and p shells. With either they were about 4% too small at O, and 3% too large at H. In four cells of amorphous InGaZnO₄, semicore potentials raised In's by 10%, Ga's by 9% and Zn's by 4%. No value here is corrected for that. In five defects' cells with the usual potentials, a cutoff of 600 eV or four k-points moved an element's in r²SCAN by under 1% on average. No larger cell was tried, and no second code has repeated a film.", "lab_check": "Against seven measured couplings of Zn, Ga and O in crystalline oxides and hydroxides, r²SCAN's median miss was 20%, which misses our bar of 15%, LAK's 20% and HSE06's 18%. r²SCAN's were 20 to 26% too small at three Ga, 43% at the one Zn, and up to 17% too large at three O. With semicore potentials, which we tried afterwards, its median miss was 18%. We found none at In or H, or in a film.", "series": "Quadrupole couplings: perfect cells of amorphous In–Ga–Zn oxide (In:Ga:Zn = 3:1:1)", "cell": {"name": "cell 6", "atoms": "In42 Ga14 Zn14 O98", "side_Å": 13.04, "film's_density_g/cm³": 6.27}, "¹¹⁵In": {"columns": "the atom (and its neighbours), its shortest and longest bonds in Å, C_Q in MHz in r²SCAN, LAK, HSE06 and semicore r²SCAN, and η in r²SCAN", "rows": ["0 (5 O) 2.04 2.48 -353 -351 -373 -378 0.86", "1 (6 O) 2.12 2.35 -76 -74 -80 -84 0.41", "2 (6 O) 2.11 2.47 172 170 181 199 0.91", "3 (5 O) 2.08 2.20 163 161 171 177 0.60", "4 (6 O) 2.11 2.41 -95 -94 -101 -91 0.76", "5 (5 O) 2.06 2.28 -302 -298 -319 -328 0.49", "6 (6 O) 2.06 2.46 -252 -250 -266 -279 0.85", "7 (6 O) 2.09 2.37 218 218 229 242 0.63", "8 (6 O) 2.06 2.32 -307 -304 -326 -323 0.45", "9 (5 O) 2.07 2.18 114 113 122 134 0.48", "10 (5 O) 2.13 2.16 215 214 225 239 0.67", "11 (6 O) 2.08 2.50 -183 -182 -193 -190 0.39", "12 (5 O) 2.04 2.21 152 153 162 164 0.56", "13 (6 O) 2.13 2.24 144 143 152 153 0.68", "14 (6 O) 2.08 2.65 -252 -251 -269 -276 0.73", "15 (6 O) 2.09 2.40 -162 -162 -173 -182 0.82", "16 (5 O) 2.00 2.23 -278 -276 -294 -286 0.62", "17 (4 O) 1.99 2.10 -276 -274 -291 -289 0.60", "18 (6 O) 2.14 2.26 -183 -182 -193 -210 0.95", "19 (5 O) 2.07 2.23 -160 -160 -170 -178 0.08", "20 (5 O) 2.09 2.20 301 298 317 342 0.50", "21 (5 O) 2.11 2.26 326 321 346 370 0.45", "22 (6 O) 2.13 2.26 130 128 136 140 0.46", "23 (5 O) 2.06 2.18 110 108 118 121 0.81", "24 (6 O) 2.04 2.32 278 276 292 295 0.53", "25 (6 O) 2.09 2.37 192 191 202 205 0.57", "26 (6 O) 2.07 2.53 -239 -237 -253 -259 0.78", "27 (6 O) 2.07 2.34 -233 -231 -247 -256 0.39", "28 (5 O) 2.06 2.29 163 160 173 177 0.79", "29 (6 O) 2.05 2.40 -205 -205 -215 -212 0.69", "30 (5 O) 2.04 2.20 322 318 340 358 0.60", "31 (6 O) 2.10 2.45 -141 -140 -147 -146 0.81", "32 (6 O) 2.09 2.34 166 166 175 173 0.97", "33 (6 O) 2.10 2.34 175 173 184 189 0.82", "34 (5 O) 2.09 2.29 276 273 294 322 0.64", "35 (5 O) 2.08 2.29 -199 -198 -210 -212 0.65", "36 (5 O) 2.10 2.26 303 297 319 338 0.34", "37 (6 O) 2.15 2.28 -104 -101 -111 -114 0.88", "38 (6 O) 2.16 2.34 105 104 109 108 0.99", "39 (5 O) 2.07 2.20 220 216 233 238 0.11", "40 (5 O) 2.01 2.21 243 239 258 271 0.97", "41 (6 O) 2.16 2.26 -97 -96 -103 109 0.90"], "mean_size_of_C_Q_MHz": {"all": {"r²SCAN": 204, "LAK": 203, "HSE06": 216, "semicore r²SCAN": 223}, "the 18 with 5 O": {"r²SCAN": 233, "LAK": 231, "HSE06": 247, "semicore r²SCAN": 257}, "the 23 with 6 O": {"r²SCAN": 179, "LAK": 177, "HSE06": 189, "semicore r²SCAN": 193}}}, "⁷¹Ga": {"columns": "the atom (and its neighbours), its shortest and longest bonds in Å, C_Q in MHz in r²SCAN, LAK, HSE06 and semicore r²SCAN, and η in r²SCAN", "rows": ["42 (4 O) 1.82 1.86 18.3 18.2 19.1 19.4 0.67", "43 (4 O) 1.81 1.95 23.2 23.2 24.1 24.8 0.82", "44 (4 O) 1.81 1.86 15.7 15.6 16.2 17.5 0.65", "45 (4 O) 1.87 1.89 -12.4 -12.3 -12.8 -13.7 0.73", "46 (5 O) 1.89 2.03 17.8 17.9 18.3 19.6 0.31", "47 (4 O) 1.81 1.90 16.8 16.7 17.4 18.5 0.69", "48 (4 O) 1.82 1.87 16.1 16.0 16.6 17.5 0.18", "49 (4 O) 1.78 1.88 12.8 12.7 13.4 13.6 0.81", "50 (5 O) 1.85 2.31 -21.2 -21.4 -22.0 -23.4 0.73", "51 (5 O) 1.87 2.00 6.6 6.5 6.9 6.6 0.47", "52 (4 O) 1.81 1.90 -21.8 -21.8 -22.7 -23.6 0.40", "53 (4 O) 1.81 1.87 12.9 12.9 13.4 14.1 0.79", "54 (4 O) 1.82 1.88 -10.8 -10.9 -11.3 -12.1 0.78", "55 (5 O) 1.89 2.17 15.6 15.8 16.1 16.2 0.88"], "mean_size_of_C_Q_MHz": {"all": {"r²SCAN": 15.9, "LAK": 15.8, "HSE06": 16.4, "semicore r²SCAN": 17.2}, "the 10 with 4 O": {"r²SCAN": 16.1, "LAK": 16.0, "HSE06": 16.7, "semicore r²SCAN": 17.5}, "the 4 with 5 O": {"r²SCAN": 15.3, "LAK": 15.4, "HSE06": 15.8, "semicore r²SCAN": 16.5}}}, "⁶⁷Zn": {"columns": "the atom (and its neighbours), its shortest and longest bonds in Å, C_Q in MHz in r²SCAN, LAK, HSE06 and semicore r²SCAN, and η in r²SCAN", "rows": ["56 (4 O) 1.88 2.02 22.7 22.9 23.1 22.6 0.50", "57 (4 O) 1.88 2.01 20.1 20.5 20.7 21.8 0.84", "58 (4 O) 1.91 1.96 -14.8 -15.0 -15.6 -13.4 0.77", "59 (4 O) 1.95 2.00 -15.4 -15.8 -16.1 -17.2 0.60", "60 (4 O) 1.91 2.01 16.7 17.0 17.2 17.1 0.82", "61 (4 O) 1.93 2.00 -5.8 -5.8 -6.0 -6.0 0.65", "62 (5 O) 1.95 2.34 21.7 22.3 22.0 22.9 0.61", "63 (5 O) 2.03 2.22 16.2 16.5 16.3 16.7 0.27", "64 (4 O) 1.89 2.03 28.0 28.4 28.5 28.5 0.85", "65 (4 O) 1.91 2.02 15.8 16.2 16.0 16.5 0.62", "66 (3 O) 1.88 1.93 51.0 51.9 51.5 53.3 0.32", "67 (4 O) 1.89 2.09 -25.4 -25.7 -26.6 -25.6 0.20", "68 (4 O) 1.92 2.02 -14.6 -14.8 -15.1 -14.3 0.32", "69 (4 O) 1.82 2.00 -26.2 -26.2 -27.6 -26.4 0.67"], "mean_size_of_C_Q_MHz": {"all": {"r²SCAN": 21.0, "LAK": 21.4, "HSE06": 21.6, "semicore r²SCAN": 21.6}, "the 11 with 4 O": {"r²SCAN": 18.7, "LAK": 18.9, "HSE06": 19.3, "semicore r²SCAN": 19.0}}}, "¹⁷O": {"columns": "the atom (and its neighbours), its shortest and longest bonds in Å, C_Q in MHz in r²SCAN, LAK, HSE06 and semicore r²SCAN, and η in r²SCAN", "rows": ["70 (In3Ga) 1.89 2.29 -2.27 -2.15 -2.33 -2.28 0.96", "71 (In2GaZn) 1.86 2.48 -3.24 -3.22 -3.31 -3.24 0.31", "72 (In2Ga) 1.86 2.19 5.15 4.71 5.42 5.16 0.61", "73 (InGaZn) 1.83 2.16 2.95 2.83 3.06 2.96 0.24", "74 (In3Zn) 2.02 2.15 -1.73 -1.58 -1.92 -1.73 0.82", "75 (In2Zn2) 1.97 2.14 3.17 3.01 3.32 3.16 0.16", "76 (In3Ga) 1.90 2.26 -1.53 -1.42 -1.62 -1.53 0.79", "77 (In2Zn2) 1.99 2.18 -1.95 -1.77 -2.10 -1.94 0.70", "78 (In3) 2.09 2.17 5.35 4.86 5.70 5.34 0.48", "79 (InGa2) 1.85 2.21 3.38 3.18 3.49 3.39 0.42", "80 (In2Ga) 1.82 2.20 4.80 4.31 5.08 4.79 0.52", "81 (In2Ga) 1.85 2.12 5.18 4.79 5.45 5.18 0.57", "82 (InGaZn) 1.84 2.12 4.57 4.36 4.74 4.57 0.79", "83 (In2GaZn) 1.97 2.35 -4.17 -3.95 -4.31 -4.16 0.70", "84 (In4) 2.10 2.40 1.96 1.79 2.09 1.95 0.87", "85 (In3Zn) 1.96 2.18 1.77 1.71 1.85 1.78 0.51", "86 (In2Zn2) 1.89 2.21 1.60 1.58 1.63 1.61 0.77", "87 (In3Ga) 1.90 2.38 2.27 2.14 2.39 2.27 0.41", "88 (In2Ga) 1.89 2.20 6.39 6.03 6.60 6.38 0.39", "89 (In3Zn) 1.95 2.21 -1.54 -1.47 -1.55 -1.52 0.89", "90 (In3) 2.06 2.14 3.72 -3.42 4.01 3.71 0.98", "91 (GaZn2) 1.81 1.91 5.18 4.83 5.36 5.18 0.46", "92 (InZn2) 1.88 2.09 4.58 4.26 4.81 4.58 0.77", "93 (In3Zn) 1.91 2.46 -3.10 2.93 3.24 -3.10 1.00", "94 (In2GaZn) 1.92 2.21 1.75 1.59 1.91 1.77 0.67", "95 (In3Zn) 2.09 2.19 -1.81 -1.69 -1.92 -1.80 0.46", "96 (In2Ga) 1.82 2.13 5.95 5.52 6.23 5.95 0.34", "97 (In2Ga) 1.83 2.14 4.10 3.70 4.38 4.10 0.27", "98 (In3Ga) 1.89 2.40 -3.15 -2.94 -3.26 -3.15 0.76", "99 (In3Ga) 1.95 2.24 -1.78 -1.70 -1.80 -1.79 0.69", "100 (In3) 2.05 2.09 3.77 3.50 3.96 3.76 0.69", "101 (InGa2) 1.85 2.04 5.00 4.70 5.17 5.00 0.29", "102 (In2Ga) 1.83 2.26 4.58 4.29 4.80 4.58 0.91", "103 (In2Zn) 1.89 2.13 4.85 4.47 5.09 4.83 0.42", "104 (InGa2) 1.81 2.11 5.46 5.05 5.72 5.47 0.58", "105 (In3) 2.07 2.15 5.43 5.03 5.75 5.44 0.50", "106 (In4) 2.14 2.41 3.43 3.25 3.62 3.43 0.87", "107 (In4) 2.15 2.27 -1.25 -1.10 -1.36 -1.24 0.32", "108 (In2Ga2) 1.95 2.47 1.30 1.24 1.35 1.30 0.61", "109 (In2Ga) 1.87 2.08 3.70 3.45 3.90 3.70 0.73", "110 (In2Ga) 1.86 2.24 2.56 2.39 2.71 2.57 0.76", "111 (In4) 2.10 2.29 2.27 2.24 2.32 2.25 0.24", "112 (In4) 2.14 2.37 -2.92 -2.85 -2.99 -2.91 0.22", "113 (InGa2) 1.82 2.30 5.22 4.85 5.43 5.23 0.65", "114 (In3Ga) 2.00 2.32 2.38 2.24 2.46 2.37 0.17", "115 (InGaZn) 1.78 2.10 4.92 4.51 5.15 4.92 0.62", "116 (InGaZn) 1.89 2.09 4.81 4.45 5.04 4.81 0.46", "117 (In2Zn) 1.91 2.12 4.28 3.89 4.52 4.27 0.47", "118 (In3Zn) 1.93 2.20 2.47 2.33 2.53 2.45 0.21", "119 (Ga2Zn) 1.82 1.99 4.05 3.78 4.18 4.05 0.59", "120 (In4) 2.15 2.34 3.78 3.43 4.06 3.79 0.43", "121 (In3Zn) 2.06 2.26 2.20 2.05 2.30 2.18 0.70", "122 (In3Zn) 1.89 2.32 1.79 1.72 1.79 1.77 0.78", "123 (In2Ga) 1.81 2.18 4.82 4.42 5.10 4.82 0.45", "124 (In3Zn) 1.97 2.34 -1.39 -1.22 -1.49 -1.39 0.79", "125 (InGaZn2) 1.88 2.22 2.95 2.76 3.09 2.95 0.28", "126 (In3Zn) 2.01 2.18 -1.88 -1.80 -1.97 -1.86 0.29", "127 (Ga2Zn) 1.84 1.96 6.00 5.64 6.20 6.01 0.35", "128 (In4) 2.10 2.26 1.97 1.82 2.07 1.95 0.30", "129 (In3) 2.04 2.10 5.47 5.05 5.69 5.45 0.21", "130 (InGaZn) 1.81 2.11 5.75 5.37 5.92 5.74 0.41", "131 (In3) 2.04 2.23 6.24 5.77 6.51 6.24 0.40", "132 (In3Ga) 2.00 2.31 2.84 2.68 2.98 2.83 0.65", "133 (InZn3) 1.93 2.15 -1.52 -1.47 -1.53 -1.51 0.47", "134 (In2Zn) 1.82 2.07 4.17 3.70 4.44 4.17 0.53", "135 (In3Ga) 2.03 2.26 -1.28 -1.14 -1.37 -1.26 0.85", "136 (In3Zn) 1.92 2.28 -1.08 -1.02 -1.03 -1.05 0.83", "137 (In4) 2.14 2.24 -1.73 -1.68 -1.78 -1.72 0.89", "138 (In2Ga) 1.84 2.18 3.77 3.46 3.97 3.78 0.81", "139 (In3Zn) 2.02 2.35 1.76 1.57 1.95 1.78 0.85", "140 (In4) 2.10 2.46 2.66 2.38 2.87 2.65 0.38", "141 (In3Zn) 2.00 2.26 3.90 3.73 4.00 3.88 0.48", "142 (InGa2) 1.88 2.15 4.73 -4.39 4.98 4.74 0.98", "143 (InGaZn) 1.82 2.17 4.73 4.42 4.93 4.74 0.43", "144 (In2GaZn) 1.86 2.22 -1.96 -1.83 -2.03 -1.97 0.31", "145 (In3Zn) 2.03 2.26 2.53 2.38 2.64 2.51 0.61", "146 (In2GaZn) 1.90 2.28 1.95 -1.83 2.06 1.94 0.96", "147 (In3) 2.06 2.16 4.10 3.77 4.37 4.10 0.94", "148 (In4) 2.12 2.32 -3.12 -3.02 -3.26 -3.10 0.48", "149 (InGa2) 1.84 2.13 5.54 5.17 5.77 5.55 0.25", "150 (In3Zn) 2.06 2.37 2.68 2.50 2.78 2.66 0.33", "151 (In2Zn2) 1.91 2.34 3.49 3.18 3.72 3.48 0.20", "152 (In2Zn2) 1.94 2.29 -1.72 -1.50 -1.86 -1.71 0.84", "153 (In2GaZn) 1.99 2.50 -2.19 -2.08 -2.30 -2.20 0.64", "154 (InGaZn) 1.81 2.08 4.57 4.12 4.85 4.56 0.45", "155 (In2GaZn) 1.88 2.53 2.82 2.65 2.94 2.82 0.93", "156 (In4) 2.13 2.29 -3.24 -3.08 -3.38 -3.22 0.56", "157 (In3Zn) 1.95 2.28 2.33 2.24 2.35 2.33 0.22", "158 (In2Ga) 1.87 2.16 2.63 2.48 2.73 2.63 0.56", "159 (In2Ga) 1.87 2.16 5.21 4.78 5.49 5.22 0.69", "160 (InGa2Zn) 1.90 2.31 3.39 3.20 3.54 3.39 0.43", "161 (In2Zn2) 1.94 2.45 -3.68 -3.48 -3.88 -3.66 0.92", "162 (In3) 1.99 2.13 4.62 4.17 4.93 4.61 0.97", "163 (In4) 2.17 2.27 -2.30 -2.20 -2.42 -2.29 0.59", "164 (In3) 2.09 2.19 4.19 3.84 4.48 4.20 0.51", "165 (In2Ga) 1.87 2.21 3.61 3.36 3.72 3.61 0.47", "166 (In3Ga) 1.88 2.29 -2.47 -2.34 -2.55 -2.45 0.07", "167 (In3Ga) 1.86 2.65 2.21 -2.02 2.37 2.20 0.98"], "mean_size_of_C_Q_MHz": {"all": {"r²SCAN": 3.36, "LAK": 3.13, "HSE06": 3.52, "semicore r²SCAN": 3.36}, "the 43 with 3 metals": {"r²SCAN": 4.65, "LAK": 4.3, "HSE06": 4.88, "semicore r²SCAN": 4.65}, "the 55 with 4 metals": {"r²SCAN": 2.36, "LAK": 2.22, "HSE06": 2.46, "semicore r²SCAN": 2.35}}}, "run_times": ["r²SCAN ground state, with core levels and field gradients, in VASP (168 atoms): 889 s on 16 vCPUs (Intel Xeon).", "LAK ground state, with core levels and field gradients, in VASP (168 atoms): 1,070 s on 16 vCPUs (AMD EPYC).", "HSE06 ground state, with core levels and field gradients, in VASP (168 atoms): 3,174 s on 16 vCPUs (Intel Xeon).", "semicore r²SCAN ground state, with core levels and field gradients, in VASP (168 atoms): 2,919 s on 16 vCPUs (AMD EPYC)."]}